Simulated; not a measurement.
{"formula": "PrCuSn", "space_group": "P6_3/mmc", "property": "plasma frequency and Fermi velocity", "method": {"name": "r²SCAN", "program": "Our DFT code and BoltzTraP2 26.3.1", "known_error": "In our tests on 28 metals, its plasma frequencies missed the measured ones by 13% in the median and were mostly too high, most of all in the magnets Fe and FeSn, at 1.7 and 2.6 times the measured."}, "notes": ["BoltzTraP2 interpolated the bands from 308 irreducible k-points. The sums over the Fermi surface are at 300 K, without spin–orbit coupling. The plasma frequency is Drude's, unscreened. All electrons are taken to have one mean free path λ, which isn't calculated. Correlations that make electrons heavier are left out.", "The remaining notes are on the crystal's structure and ground state.", "Pr is calculated as trivalent, with its 4f electrons held in the core, so their moment and levels are left out. Its PAW file is pslibrary's, regenerated with an added f projector that was set by agreement with VASP.", "The ground state's values with spin–orbit coupling are our DFT code's without it, plus the changes that VASP finds in r²SCAN, since our DFT code can't add it with our PAW files that hold 4f electrons in the core."], "structure": {"cell": {"a": 4.532, "c": 8.159}, "sites": [["Pr", "2a", 0, 0, 0], ["Cu", "2c", "1/3", "2/3", 0.25], ["Sn", "2d", "1/3", "2/3", 0.75]], "relaxed_in": "r²SCAN", "starting_structure": "a calculated one from the Materials Project"}, "values": {"plasma_frequency_eV": 2.66, "rms_fermi_velocity_1e5_m_per_s": 5.3, "resistivity_times_mean_free_path_1e-16_ohm_m2": 40.7, "lowest_plasma_frequency_eV": 1.76, "highest_plasma_frequency_eV": 3.01, "resistivity_times_mean_free_path_along_best_axis_1e-16_ohm_m2": 33.3, "resistivity_times_mean_free_path_along_worst_axis_1e-16_ohm_m2": 73.4}, "ground_state": {"method": "r²SCAN", "program": "our DFT code", "energy_above_hull_meV_per_atom": 0, "magnetic_order_without_4f_moments": "none"}, "notes_on_the_results": {"notes": ["The plasma frequency is 3.01 eV in the ab plane and 1.76 along c, with a root mean square of 2.66. On their own k-mesh, these sums have 0.23 states per eV and atom at the Fermi level.", "The resistivity times λ is 33.3 × 10⁻¹⁶ Ω m² in the ab plane and 73.4 along c, with a harmonic mean of 40.7."]}, "run_times": {"this_property": ["Our DFT code, r²SCAN single point with band energies, 2 runs (6 atoms, 405 k-points): 9 s (bands at 56 k-points) and 22 s (bands at 135 k-points) on 4 vCPUs (AMD EPYC).", "Our DFT code, r²SCAN single point with band energies, 3 runs (6 atoms, 405 k-points): from 8 s (bands at 308 k-points) to 14 s (bands at 320 k-points) on 16 vCPUs (AMD EPYC), summing to 34 s.", "BoltzTraP2, band interpolation and Boltzmann transport, 3 runs (6 atoms, 6 bands): from 6 s (56 irreducible k-points) to 7 s (308 irreducible k-points) on 4 vCPUs (AMD EPYC), summing to 19 s.", "Together these used 12 vCPU-minutes."]}}